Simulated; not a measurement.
{"series": "Cu through sheets with one metal vacancy", "what_changes": "the sheet", "about": "These values are gathered from the members' own records, and the series may have further members that aren't given here. A pair of members is compared in the methods that have both. The methods disagree on it if two put it in opposite orders, each by more than any stated margin, and it's otherwise too close to tell if one is within that margin. Signs are counted likewise. A percentage is null where the mean size is within the margin. Agreement between methods doesn't show that they're right.", "quantities": [{"quantity": "the barrier for one neutral atom to pass through, from where it lands on the upper face (0 where it falls into the opening; a low one can hide a deep trap, as it leaves out the energy to get away), in eV", "methods_and_checks": ["Plane-wave PAW DFT in our DFT code, on a neutral, free-standing sheet. r²SCAN+rVV10 (in TaS₂ and NbS₂, rev-vdW-DF2) relaxed the minima and paths, which the learned potential PET-MAD-S 1.6 proposed, and the other functionals are single points at its structures. The barriers are unchecked, as we found no measured one for a metal's passage through a known opening. Against related measurements, mostly on supported sheets or bulk crystals, r²SCAN+rVV10 missed two of our marks. Taking a top under the free atom's energy plus 0.3 eV as passable, it gave 4 of 5 reported outcomes (3 of them inferred with DFT's help), but not the only one that was blocked, Au at bilayer silica. For K on graphene it gave a binding 46% (0.46 eV) stronger, and a height just over 7% lower, than those on graphite, against marks of 25% and 7%. It met our marks on 6 bond lengths in graphene's holes (1.2% off on average; 4 are EXAFS fits of N-doped carbon powders) and on adatoms' sites and magnetism (5 of 6 right, but not Co's site). The search can miss a lower path or minimum. A second one, with other random starts and twice the effort, moved 5 of 58 random cases' barriers by over 0.1 eV: one down by 0.4 eV (53%), and four up by 8 to 14%. Another learned potential led DFT to a barrier over 0.1 eV lower in 2 of 27 (by 4 to 5%), and to such a deeper minimum in 1 of 28 (by 7% of its binding). Cells about twice as large moved 10 barriers by 0.05 eV on average (1.5% of their mean, but 45% of the smallest), and their binding energies by up to 7%, though the cases that depend most on the k-mesh weren't among them. In 4 cases VASP, on the same structures, differed by up to 0.02 eV in the barrier (at most 8%) and up to 0.13 eV in the binding energy (29% of that one)."], "members": [{"member": "monolayer 1H-MoSe₂", "note": "A negative barrier means that those single points put the top's structure under the landing's, so that they show no barrier at that structure. In r²SCAN+rVV10 the opening holds the atom 3.8 eV more tightly than the perfect sheet does, so getting away costs more than passing.", "r²SCAN+rVV10": 0.08, "HSE06+rVV10": -0.03, "rev-vdW-DF2": 0.07, "RPBE": 0.06}, {"member": "monolayer 1H-MoS₂", "note": "From above the atom can stop at a height of 0.5 Å, but a way that never rises more than 0.1 eV above that leads on to a minimum that is 0.09 eV lower, in r²SCAN+rVV10 on the coarser k-mesh. So that minimum is taken as the landing. In r²SCAN+rVV10 the cell's moment is 1 μB at the upper landing and 3 at the top, so the barrier assumes that the spin changes freely on the way. In r²SCAN+rVV10 the opening holds the atom 3.9 eV more tightly than the perfect sheet does, so getting away costs more than passing. The top is a crossing of two electronic states, and not a smooth saddle. Other functionals would put that crossing elsewhere, so their single points there are probably too low.", "r²SCAN+rVV10": 0.1, "HSE06+rVV10": 0.0, "rev-vdW-DF2": 0.13, "RPBE": 0.11}, {"member": "monolayer 1H-MoTe₂", "note": "From above the atom relaxes as far as it does from below, so no barrier was found on the way in. What holds it back is the depth of its minimum. In r²SCAN+rVV10 the opening holds the atom 2.9 eV more tightly than the perfect sheet does, so getting away costs more than passing.", "r²SCAN+rVV10": 0.0}, {"member": "monolayer 1H-TaS₂", "note": "A trap lies on the path, out of which the atom has to climb about 0.8 eV in rev-vdW-DF2, more than the barrier from above. In rev-vdW-DF2 the opening holds the atom 2.0 eV more tightly than the perfect sheet does, so getting away costs more than passing.", "rev-vdW-DF2": 0.01, "r²SCAN+rVV10": 0.0, "RPBE": 0.02}, {"member": "monolayer 1H-WSe₂", "note": "In r²SCAN+rVV10 the cell's moment is 1 μB at the upper landing and 3 at the top, so the barrier assumes that the spin changes freely on the way. In r²SCAN+rVV10 the opening holds the atom 3.8 eV more tightly than the perfect sheet does, so getting away costs more than passing.", "r²SCAN+rVV10": 0.08, "HSE06+rVV10": 0.04, "rev-vdW-DF2": 0.1, "RPBE": 0.08}, {"member": "monolayer 1H-WS₂", "note": "In r²SCAN+rVV10 the opening holds the atom 3.8 eV more tightly than the perfect sheet does, so getting away costs more than passing.", "r²SCAN+rVV10": 0.09, "HSE06+rVV10": 0.06, "rev-vdW-DF2": 0.07, "RPBE": 0.07}, {"member": "monolayer 1T-PtSe₂", "note": "A trap lies on the path, out of which the atom has to climb about 2.1 eV in r²SCAN+rVV10, more than the barrier from above. A negative barrier means that those single points put the top's structure under the landing's, so that they show no barrier at that structure. In r²SCAN+rVV10 the opening holds the atom 3.4 eV more tightly than the perfect sheet does, so getting away costs more than passing. The finer k-mesh moved r²SCAN+rVV10's binding energy from 5.24 to 5.50 eV, so it probably depends on the cell's size too. The finer k-mesh moved r²SCAN+rVV10's barrier from 0.04 to -0.18 eV, so it probably depends on the cell's size too. On that mesh the guest leaves a band partly filled, which at this coverage costs an energy that a lone atom wouldn't pay.", "r²SCAN+rVV10": -0.18, "HSE06+rVV10": -0.31, "rev-vdW-DF2": -0.12, "RPBE": -0.13}], "agreement": {"margin": 0.1, "all methods": {"on_each_member's_sign": {"agree": 1, "disagree": 0, "too_close_to_tell": 5}, "on_each_pair's_order": {"agree": 5, "disagree": 0, "too_close_to_tell": 10}}, "rev-vdW-DF2 against r²SCAN+rVV10": {"on_each_member's_sign": {"agree": 1, "disagree": 0, "too_close_to_tell": 5}, "on_each_pair's_order": {"agree": 5, "disagree": 0, "too_close_to_tell": 10}, "mean_difference": 0.015, "mean_absolute_difference_as_percent_of_the_mean_size": null, "mean_absolute_difference_in_changes_between_members_as_percent_of_their_mean_size": 31.7}, "RPBE against r²SCAN+rVV10": {"on_each_member's_sign": {"agree": 1, "disagree": 0, "too_close_to_tell": 5}, "on_each_pair's_order": {"agree": 5, "disagree": 0, "too_close_to_tell": 10}, "mean_difference": 0.00667, "mean_absolute_difference_as_percent_of_the_mean_size": null, "mean_absolute_difference_in_changes_between_members_as_percent_of_their_mean_size": 28.7}, "HSE06+rVV10 against r²SCAN+rVV10": {"on_each_member's_sign": {"agree": 1, "disagree": 0, "too_close_to_tell": 4}, "on_each_pair's_order": {"agree": 4, "disagree": 0, "too_close_to_tell": 6}, "mean_difference": -0.082, "mean_absolute_difference_as_percent_of_the_mean_size": 77.4, "mean_absolute_difference_in_changes_between_members_as_percent_of_their_mean_size": 47.4}}}, {"quantity": "the atom's binding energy in the deepest minimum that was found at the opening with the sheet's atoms in their places, from the free atom (positive where it binds), in eV", "methods_and_checks": ["Plane-wave PAW DFT in our DFT code, on a neutral, free-standing sheet. r²SCAN+rVV10 (in TaS₂ and NbS₂, rev-vdW-DF2) relaxed the minima and paths, which the learned potential PET-MAD-S 1.6 proposed, and the other functionals are single points at its structures. The barriers are unchecked, as we found no measured one for a metal's passage through a known opening. Against related measurements, mostly on supported sheets or bulk crystals, r²SCAN+rVV10 missed two of our marks. Taking a top under the free atom's energy plus 0.3 eV as passable, it gave 4 of 5 reported outcomes (3 of them inferred with DFT's help), but not the only one that was blocked, Au at bilayer silica. For K on graphene it gave a binding 46% (0.46 eV) stronger, and a height just over 7% lower, than those on graphite, against marks of 25% and 7%. It met our marks on 6 bond lengths in graphene's holes (1.2% off on average; 4 are EXAFS fits of N-doped carbon powders) and on adatoms' sites and magnetism (5 of 6 right, but not Co's site). The search can miss a lower path or minimum. A second one, with other random starts and twice the effort, moved 5 of 58 random cases' barriers by over 0.1 eV: one down by 0.4 eV (53%), and four up by 8 to 14%. Another learned potential led DFT to a barrier over 0.1 eV lower in 2 of 27 (by 4 to 5%), and to such a deeper minimum in 1 of 28 (by 7% of its binding). Cells about twice as large moved 10 barriers by 0.05 eV on average (1.5% of their mean, but 45% of the smallest), and their binding energies by up to 7%, though the cases that depend most on the k-mesh weren't among them. In 4 cases VASP, on the same structures, differed by up to 0.02 eV in the barrier (at most 8%) and up to 0.13 eV in the binding energy (29% of that one)."], "members": [{"member": "monolayer 1H-MoSe₂", "r²SCAN+rVV10": 5.4, "HSE06+rVV10": 5.1, "rev-vdW-DF2": 4.52, "RPBE": 3.91}, {"member": "monolayer 1H-MoS₂", "note": "The top is a crossing of two electronic states, and not a smooth saddle. Other functionals would put that crossing elsewhere, so their single points there are probably too low.", "r²SCAN+rVV10": 5.66, "HSE06+rVV10": 5.48, "rev-vdW-DF2": 4.65, "RPBE": 3.99}, {"member": "monolayer 1H-MoTe₂", "r²SCAN+rVV10": 4.69, "HSE06+rVV10": 4.32, "rev-vdW-DF2": 4.11, "RPBE": 3.45}, {"member": "monolayer 1H-TaS₂", "rev-vdW-DF2": 5.06, "r²SCAN+rVV10": 5.69, "RPBE": 4.48}, {"member": "monolayer 1H-WSe₂", "r²SCAN+rVV10": 5.07, "HSE06+rVV10": 4.76, "rev-vdW-DF2": 4.28, "RPBE": 3.62}, {"member": "monolayer 1H-WS₂", "r²SCAN+rVV10": 5.25, "HSE06+rVV10": 4.92, "rev-vdW-DF2": 4.52, "RPBE": 3.83}, {"member": "monolayer 1T-PtSe₂", "note": "The finer k-mesh moved r²SCAN+rVV10's binding energy from 5.24 to 5.50 eV, so it probably depends on the cell's size too. The finer k-mesh moved r²SCAN+rVV10's barrier from 0.04 to -0.18 eV, so it probably depends on the cell's size too. On that mesh the guest leaves a band partly filled, which at this coverage costs an energy that a lone atom wouldn't pay.", "HSE06+rVV10": 4.84, "rev-vdW-DF2": 4.61, "RPBE": 4.01}]}]}